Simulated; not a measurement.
{"formula": "TiTa2Pd", "space_group": "P4mm", "property": "relaxed structure and formation energy", "method": {"name": "r²SCAN", "program": "dft", "known_error": "On alloys and other crystals with few anions or none in our tests, it missed measured formation enthalpies by 0.05 eV per atom and volumes by 1.5% on average. Its competing phases and elements may have used any of our builds. Put on one zero, their energies agreed within 0.13 meV per atom in nine of ten, but about one magnetic run in fifty ended in another state."}, "notes": ["A learned potential took the relaxation's first steps, and DFT finished it. No distortion of lower symmetry was looked for, except any that an order of spins or orbitals brings, so the crystal may be unstable against one.", "The values with spin–orbit coupling rest on a further run, with no atom moved. All the others leave it out.", "The hull is built from a list of measured and predicted phases of these elements, in the same method. Most of those were relaxed by a learned potential and then loosely by DFT, which in a few left the potential's cell as it was.", "In our tests the cohesive energies of 22 transition metals missed by 0.4 eV per atom on average, and a compound carries its elements' errors in proportion.", "The states at the Fermi level are averaged over about 0.1 eV.", "A label such as Ta1 counts that element's sites, in the structure's order.", "The formation energy is relative to ω-Ti (lower in r²SCAN than its usual form), bcc Ta and fcc Pd (ferromagnetic in r²SCAN, unlike the real metal; the moments lower that metal by about 10 meV per Pd atom).", "Our list of phases has no other structure of this formula, so none was compared."], "values": {"formation_energy_eV_per_atom": -0.215, "energy_above_hull_meV_per_atom": 67, "cohesive_energy_eV_per_atom": 6.39, "band_gap_eV": 0.0, "states_at_fermi_level_per_eV_per_atom": 0.77, "unenhanced_sommerfeld_coefficient_mJ_per_K2_per_mol_of_atoms": 1.81, "density_g_per_cm3": 12.73, "volume_Å3_per_atom": 16.83, "magnetic_order": "none", "formation_energy_with_spin_orbit_eV_per_atom": -0.216, "band_gap_with_spin_orbit_eV": 0.0, "states_at_fermi_level_with_spin_orbit_per_eV_per_atom": 0.79, "dimensions_of_bonding": 3, "is_polar": true, "nearest_neighbours_Å": {"Ti–Ta": 2.78, "Ti–Pd": 2.79, "Ta–Ta": 2.8}, "neighbours": {"Ti": "6 Ta (4 at 2.78, 1 at 3.18 and 1 at 3.23 Å), 4 Pd at 2.79 Å and 4 Ti at 3.24 Å", "Ta1": "8 Ta (4 at 2.80 and 4 at 3.24 Å), 4 Pd at 2.82 Å and 2 Ti at 3.18 and 3.23 Å", "Ta2": "4 Ti at 2.78 Å, 8 Ta (4 at 2.80 and 4 at 3.24 Å) and 2 Pd at 3.16 and 3.24 Å", "Pd": "4 Ti at 2.79 Å, 6 Ta (4 at 2.82, 1 at 3.16 and 1 at 3.24 Å) and 4 Pd at 3.24 Å"}, "lowest_mixture_of_other_formulas": [{"formula": "Ta", "space_group": "P-42_1m", "share_of_atoms": 0.5, "formation_energy_eV_per_atom": -0.01, "lies_below_the_elements_reference": true, "structure_is_from": "the Materials Project"}, {"formula": "Ti2Pd3", "space_group": "Cmcm", "share_of_atoms": 0.312, "formation_energy_eV_per_atom": -0.616, "structure_is_from": "the Materials Project"}, {"formula": "Ti2Pd", "space_group": "I4/mmm", "share_of_atoms": 0.188, "formation_energy_eV_per_atom": -0.453, "structure_is_from": "the Materials Project"}], "energy_above_that_mixture_meV_per_atom": 67}, "structure": {"cell": {"a": 3.242, "c": 6.405}, "sites": [["Ti", "1a", 0, 0, 0], ["Ta", "1a", 0, 0, 0.4965], ["Ta", "1b", 0.5, 0.5, 0.2462], ["Pd", "1b", 0.5, 0.5, 0.7522]], "relaxed_in": "r²SCAN", "before_relaxation": {"source": "a calculated one from the Alexandria database", "space_group": "P4mm", "cell": {"a": 3.262, "c": 6.429}, "sites": [["Ti", "1a", 0, 0, 0], ["Ta", "1a", 0, 0, 0.4939], ["Ta", "1b", 0.5, 0.5, 0.2448], ["Pd", "1b", 0.5, 0.5, 0.7523]]}}, "notes_on_the_results": {"notes": ["No lower state came from starting with parallel or opposed spins."]}, "run_times": {"relaxation_and_ground_state": ["The learned potential PET-MAD, first guess at the structure, which DFT may not use (4 atoms): 13 s on 4 vCPUs (AMD EPYC).", "r²SCAN single point, 10 runs: from 6 s (4 atoms, 512 k-points, light settings) to 24 s (8 atoms, 256 k-points, spin-polarised, light settings) on 4 vCPUs (AMD EPYC), summing to 2.2 min.", "r²SCAN relaxation (4 atoms, 512 k-points, 6 steps): 12 s on 4 vCPUs (AMD EPYC).", "r²SCAN relaxation (4 atoms, 3,150 k-points, 6 steps): 15 s on 16 vCPUs (AMD EPYC).", "r²SCAN single point with band energies (4 atoms, 648 k-points, bands at 277 k-points): 14 s on 4 vCPUs (AMD EPYC).", "r²SCAN single point with density of states (4 atoms, 1,944 k-points): 18 s on 4 vCPUs (AMD EPYC).", "r²SCAN+SOC single point with density of states (4 atoms, 1,944 k-points): 23 s on 16 vCPUs (AMD EPYC).", "Together these used 23 vCPU-minutes."]}}